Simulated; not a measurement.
{"formula": "SrScO(BO3)", "space_group": "Pnma", "property": "band gap under pressure", "method": {"name": "r²SCAN, from cells of slightly less and more volume with the shape and atoms relaxed, at 0 K", "program": "dft", "known_error": "In our tests of r²SCAN on nine mostly stiff crystals without moments, the gap's dE/d ln V was on average 1.0 eV from the measured one and its dE/dP 7 meV per GPa, though a soft crystal's error per GPa can be many times that."}, "notes": ["The remaining notes are on the crystal's structure and ground state.", "The gap in r²SCAN is typically 20 to 30% too narrow, by our tests."], "structure": {"cell": {"a": 10.746, "b": 3.389, "c": 9.623}, "sites": [["Sr", "4c", 0.0913, 0.25, 0.1544], ["Sc", "4c", 0.11, 0.25, 0.5596], ["B", "4c", 0.1954, 0.25, 0.8595], ["O", "4c", -0.007, 0.25, 0.3878], ["O", "4c", 0.0704, 0.25, 0.8845], ["O", "4c", 0.2435, 0.25, 0.7264], ["O", "4c", 0.2759, 0.25, 0.9734]], "relaxed_in": "r²SCAN", "starting_structure": "a guess, made by putting other elements into a known structure and scaling its cell"}, "values": {"gap_slope_with_pressure_meV_per_GPa": 28.6, "gap_slope_with_log_volume_eV": -3.37, "least_direct_gap_slope_with_log_volume_eV": -3.37, "hydrostatic_bulk_modulus_GPa": 118}, "ground_state": {"method": "r²SCAN", "program": "dft", "energy_above_hull_meV_per_atom": 31, "band_gap_eV": 4.61, "magnetic_order": "none"}, "notes_on_the_results": {"notes": ["With 2% less and more volume (steps of 0.02 in ln V), and the shape and atoms relaxed, the pressure changes by +2.46 and −2.25 GPa, which is a bulk modulus of 118 GPa. Each 1% of volume changes a by 0.18%, b by 0.49% and c by 0.33%.", "The r²SCAN gap changes by +67 meV when squeezed and by −68 meV when stretched, so dE/d ln V is −3.37 eV and dE/dP is 28.6 meV per GPa.", "The gap stays direct, so the least direct gap has nearly the same slope."]}, "run_times": {"this_property": ["r²SCAN relaxation in a fixed cell, 6 runs (28 atoms, 108 k-points): from 13 s (1 step) to 37 s (6 steps) on 16 vCPUs (AMD EPYC), summing to 2.4 min.", "r²SCAN single point with band energies, 3 runs (28 atoms, 32 k-points): from 9 s (bands at 19 k-points) to 28 s (bands at 76 k-points) on 16 vCPUs (AMD EPYC), summing to 48 s.", "Together these used 51 vCPU-minutes."]}}